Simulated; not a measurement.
{"formula": "C6H14N2O9", "space_group": "C2/c", "property": "effective masses", "method": {"name": "r²SCAN+rVV10 without spin–orbit coupling or phonons, as the bare bands' conductivity masses, averaged over each edge's carriers at 300 K", "program": "The DFT code and BoltzTraP2 26.3.1"}, "notes": ["A carrier's mass is the harmonic mean over directions.", "The distance to the next band is the least at one k-point, among the states within 0.1 eV of the edge.", "Values are capped at 50 mₑ. A heavier mass is only rough, and the interpolation's noise can make it far too light.", "Coordinates of k are in the reciprocal axes of the conventional cell.", "The remaining notes are on the crystal's structure and ground state.", "In a crystal of molecules, the gap in r²SCAN+rVV10 was typically 35 to 45% narrower than by G₀W₀ in our tests."], "structure": {"cell": {"a": 17.284, "b": 5.665, "c": 13.9, "beta": 127.36}, "sites": [["C", "8f", 0.1082, 0.0401, 0.15], ["C", "8f", 0.1128, 0.2084, 0.6071], ["C", "8f", 0.2156, 0.3533, 0.9687], ["H", "8f", 0.0407, 0.273, 0.2412], ["H", "8f", 0.0668, 0.409, 0.8525], ["H", "8f", 0.1025, 0.147, 0.8343], ["H", "8f", 0.1069, 0.4588, 0.1342], ["H", "8f", 0.1027, 0.1913, 0.9562], ["H", "8f", 0.2251, 0.4398, 0.9064], ["H", "8f", 0.226, 0.4834, 0.0334], ["O", "4e", 0, 0.3781, 0.25], ["O", "8f", 0.1041, 0.055, 0.2364], ["O", "8f", 0.1059, 0.3784, 0.666], ["O", "8f", 0.1086, 0.2096, 0.092], ["O", "8f", 0.1213, 0.2335, 0.5272], ["N", "8f", 0.1142, 0.2666, 0.8982]], "relaxed_in": "r²SCAN+rVV10", "starting_structure": "a measured one from the Crystallography Open Database"}, "values": {"electron_mass_mₑ": 4.0, "electron_masses_by_direction_mₑ": {"along b": 2.0, "at 8° from the normal to the bc plane": 6.6, "at 8° from c": 9.5}, "electron_density_of_states_mass_mₑ": 3.9, "effective_density_of_conduction_states_at_300_K_per_cm3": 1.9e+20, "conduction_bottom_at": "zone-boundary point k = (1, 0, 0)", "distance_to_the_next_conduction_band_eV": 0.0, "hole_mass_mₑ": 5.6, "hole_masses_by_direction_mₑ": {"along b": 1.9, "at 20° from a": "over 50", "at 20° from the normal to the ab plane": "over 50"}, "hole_density_of_states_mass_mₑ": 13, "effective_density_of_valence_states_at_300_K_per_cm3": 1.1e+21, "valence_top_at": "zone-boundary point k = (0.5, 0.5, 0)", "distance_to_the_next_valence_band_eV": 0.0}, "ground_state": {"method": "r²SCAN+rVV10", "program": "dft", "energy_above_hull_meV_per_atom": 101, "magnetic_order": "none"}, "notes_on_the_results": {"notes": ["Holes, whose edge lies at the zone-boundary point k = (0.5, 0.5, 0): 1.93 mₑ along b, 65 at 20° from a and 190 at 20° from the normal to the ab plane, with a harmonic mean of 5.56. Their density-of-states mass, with all bands and valleys, is 12.7 mₑ. At the edge's own wavevector, the next band lies 0.02 eV lower. Among the states within 0.1 eV of the edge, that vertical distance falls to zero."], "on_the_method": {"known_error": "We have no test on crystals of molecules or on bands as narrow as its electrons' and holes', whose masses depend strongly on the functional, and whose real carriers often hop as small polarons."}}, "run_times": {"this_property": ["r²SCAN+rVV10 single point with band energies, 6 runs (62 atoms, 24 k-points): from 6 s (bands at 5 k-points) to 46 s (bands at 320 k-points) on 16 vCPUs, summing to 2.1 min.", "BoltzTraP2, band interpolation and Boltzmann transport (62 atoms, 8 bands, 187 irreducible k-points): 4 s on 4 vCPUs (AMD EPYC).", "Together these used 35 vCPU-minutes."]}}